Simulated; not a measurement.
{"formula": "TiO2", "space_group": "C2/m", "property": "band gap under pressure", "method": {"name": "r²SCAN, from cells of slightly less and more volume with the shape and atoms relaxed, at 0 K", "program": "dft", "known_error": "In our tests of r²SCAN on nine mostly stiff crystals without moments, the gap's dE/d ln V was on average 1.0 eV from the measured one and its dE/dP 7 meV per GPa, though a soft crystal's error per GPa can be many times that."}, "notes": ["The remaining notes are on the crystal's structure and ground state.", "A crystal with this formula and space group has been made, but this one began from another, predicted structure, and needn't have the same arrangement of atoms.", "The gap in r²SCAN is typically 20 to 30% too narrow, by our tests."], "caution": "Some of these results are doubtful; see the notes after them.", "values": {"gap_slope_with_pressure_meV_per_GPa": 8.3, "gap_slope_with_log_volume_eV": -1.3, "least_direct_gap_slope_with_log_volume_eV": -0.99, "hydrostatic_bulk_modulus_GPa": 158}, "measured": ["Measured on TiO2 (rutile, P42/mnm): bulk modulus 213.6 GPa (single crystal, 298 K, isothermal, ultrasonic).", "Measured on TiO2 (rutile, P42/mnm): bulk modulus 210 GPa.", "Measured on TiO2 (rutile, P42/mnm): bulk modulus 222 GPa (298 K).", "Measured on TiO2 (rutile, P42/mnm): pressure slope of the gap 11.9 meV/GPa (298 K, indirect edge, wavelength-modulated absorption).", "Measured on TiO2 (rutile, P42/mnm): pressure slope of the gap 11.7 meV/GPa (298 K, direct forbidden edge)."], "structure": {"cell": {"a": 14.162, "b": 2.963, "c": 4.703, "beta": 91.51}, "sites": [["Ti", "2a", 0, 0, 0], ["Ti", "4i", 0.3418, 0, 0.484], ["O", "4i", 0.0981, 0, 0.3046], ["O", "4i", 0.2246, 0, 0.7008], ["O", "4i", 0.4367, 0, 0.1878]], "relaxed_in": "r²SCAN", "starting_structure": "a calculated one from the Materials Project"}, "ground_state": {"method": "r²SCAN", "program": "dft", "energy_above_hull_meV_per_atom": 48, "band_gap_eV": 2.63, "magnetic_order": "none"}, "notes_on_the_results": {"notes": ["With 2% less and more volume (steps of 0.02 in ln V), and the shape and atoms relaxed, the pressure changes by +3.24 and −3.06 GPa, which is a bulk modulus of 158 GPa. Each 1% of volume changes a by 0.09%, b by 0.18% and c by 0.73%, and the angles too.", "The r²SCAN gap changes by +30 meV when squeezed and by −23 meV when stretched, so dE/d ln V is −1.30 eV and dE/dP is 8.3 meV per GPa.", "The least direct gap changes by +23 meV when squeezed and by −17 meV when stretched, so its dE/d ln V is −0.99 eV and its dE/dP is 6.3 meV per GPa.", "A slope of under 1 eV in the volume is within the method's error, so even its sign is unsure.", "The remaining notes are on the crystal's structure and ground state.", "The crystal lies 48 meV per atom above another structure of this formula, a measured one (COD 7206075) in space group I4_1/amd.", "Another structure of this formula, a measured one (COD 9001681) in space group P4_2/mnm, lies 34 meV per atom below the crystal."]}, "run_times": {"this_property": ["r²SCAN relaxation in a fixed cell, 9 runs (9 atoms, 400 k-points): from 5 s (2 steps) to 21 s (6 steps) on 16 vCPUs (AMD EPYC), summing to 95 s.", "r²SCAN single point with band energies, 3 runs (9 atoms, 135 k-points): from 12 s (bands at 80 k-points) to 13 s (bands at 87 k-points) on 4 vCPUs (Intel Xeon), summing to 38 s.", "Together these used 28 vCPU-minutes."]}}